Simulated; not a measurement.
{"formula": "ZnC4N6", "space_group": "Pnma", "property": "vacancy", "of": {"defect": "Zn vacancy", "charge": 0}, "method": {"name": "r²SCAN+rVV10 supercell, relaxed in a fixed cell", "program": "dft", "known_error": "In 25 pure metals the vacancy's energy was 0.3 eV from the measured one on average and up to 1.1 eV off, and five vacancies other than O's in compounds with a gap were 0.2 to 1.1 eV too low; no alloy or metallic compound was checked, and of magnetic compounds only two oxides, whose O vacancies were 0.3 and 0.9 eV too high."}, "notes": ["Only the neutral defect was calculated, though in a crystal with a gap a charged one may cost less.", "The remaining notes are on the crystal's structure and ground state.", "The gap in r²SCAN+rVV10 is typically 20 to 30% too narrow, by our tests."], "structure": {"cell": {"a": 7.66, "b": 7.6, "c": 11.33}, "sites": [["Zn", "4c", 0.2162, 0.25, 0.1558], ["C", "4c", 0.0641, 0.25, 0.478], ["C", "4c", 0.3625, 0.25, 0.4724], ["C", "8d", 0.2259, 0.1007, 0.7755], ["N", "4c", 0.004, 0.25, 0.0649], ["N", "4c", 0.1613, 0.25, 0.8039], ["N", "4c", 0.2154, 0.25, 0.5259], ["N", "4c", 0.4187, 0.25, 0.0525], ["N", "8d", 0.226, 0.0425, 0.2569]], "relaxed_in": "r²SCAN+rVV10", "starting_structure": "a measured one from the Crystallography Open Database"}, "values": {"formation_energy_with_its_atom_put_in_its_element_eV": null, "element_as": null, "change_of_net_moment_muB": null}, "ground_state": {"method": "r²SCAN+rVV10", "program": "dft", "energy_above_hull_meV_per_atom": 293, "magnetic_order": "none"}, "notes_on_the_results": {"notes": ["Its energy isn't settled. Of the 49 atoms over 5.1 Å away, it moves 12 by more than the 0.5 Å that is allowed. The largest such move is N's 0.85 Å, so the supercell may be too small for it, or the crystal unstable. In a supercell of 88 atoms that repeats every 10.8 Å, the calculation gave 5.99 eV for the vacancy, against hcp Zn (space group P6_3/mmc). A lone vacancy's energy in this crystal may be very different, so nothing here counts as a value. A learned potential (PET-OMat) gave DFT its first guess. Four further starting structures for DFT had a new bond between two of the vacancy's anions. One of those gave the lowest form."]}, "run_times": {"this_property": ["The learned potential PET-OMat, relaxations of a supercell with a vacancy (87 atoms, 1 defect position): 6.6 min on 16 vCPUs (AMD EPYC).", "r²SCAN+rVV10 relaxation in a fixed cell, 11 runs (4 k-points): from 44 s (87 atoms, 11 steps) to 1.7 min (87 atoms, 20 steps) on 16 vCPUs (AMD EPYC), summing to 12 min.", "r²SCAN+rVV10 single point, 25 runs: from 14 s (44 atoms, 32 k-points) to 47 s (87 atoms, 4 k-points, spin-polarised) on 16 vCPUs, summing to 12 min.", "r²SCAN+rVV10 single point (44 atoms, 8 k-points): 18 s on 4 vCPUs (AMD EPYC).", "Together these used 8.2 vCPU-hours.", "Its runs, timed or not, include those on the perfect crystal, but not any shared ones behind its element's energy."]}}